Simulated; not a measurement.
{"formula": "Ba2Pd2Au", "space_group": "Immm", "property": "orbital make-up of the electronic states", "method": {"name": "r²SCAN, with Löwdin's projections of the states", "program": "our DFT code", "known_error": "In our tests on 61 crystals, our DFT code and VASP agreed within 0.05 eV on a centre and 1 point on a share nine times in ten, but another choice of orbitals often changes a share by 10 to 60% of itself, and typically moves a centre by 0.1 eV, or by 0.3 for an early metal's d and 0.7 for a metal's p."}, "notes": ["Our DFT code projects the states on free atoms' orbitals, made orthogonal by Löwdin's method, and our own script averages over energy, so counts and shares are approximate.", "A shell's centre is the mean energy of the middle 80% of its filled states, over all its element's atoms, and its marks are the means around their 10% and 90% points. Its count includes its share of the bonds, so a formally empty shell has one too.", "Energies are from the Fermi level, and states are counted down to −12 eV, or −17 for Ba 5p. A shell may have gaps between its marks, so its centre is a mean and needn't be a level. Weight in a distant band can pull a mark far out, and the centre too.", "Densities of states are of both spins, and are converged to about 5%, except beside narrow peaks and in dips. Those at the Fermi level are averaged over about 0.1 eV, so beside a steep edge they take in its tail.", "The rest of the states lies in shells that aren't named, such as most elements' outer s, or in no orbital, as between the atoms. Most metals' empty p shells aren't projected on, so their neighbours' counts and shares take in part of that weight.", "The empty d shell of Ba is projected on for the shares, and not for the counts.", "The d shell of Ba is wide enough to take in part of the neighbours' states, so its weight at the Fermi level can be too high.", "These states are calculated without spin–orbit coupling, which would split Au 5d and Ba 5p."], "values": {"filled_shells": {"Ba 5p": {"electrons_per_atom": 6.0, "centre_eV": -14.15, "lower_mark_eV": -14.6, "upper_mark_eV": -13.7}, "Pd 4d": {"electrons_per_atom": 9.6, "centre_eV": -2.66, "lower_mark_eV": -3.9, "upper_mark_eV": -1.7}, "Au 5d": {"electrons_per_atom": 9.8, "centre_eV": -4.64, "lower_mark_eV": -5.1, "upper_mark_eV": -3.2}}, "states_at_the_fermi_level_per_eV_per_atom": 0.43, "mean_states_per_eV_per_atom_in_ranges_from_the_fermi_level": {"−1.5 to 0 eV": 0.39, "−0.3 to 0 eV": 0.32, "0 to 0.3 eV": 0.52, "0 to 1.5 eV": 0.65}, "shares_at_the_fermi_level_percent": {"Ba 5d": 51, "Pd 4d": 13, "Au 5d": 3, "the rest": 33}, "states_at_the_fermi_level_per_eV_per_atom_of_its_element": {"Ba 5d": 0.55, "Pd 4d": 0.14, "Au 5d": 0.055}}, "structure": {"cell": {"a": 4.901, "b": 5.758, "c": 9.376}, "sites": [["Ba", "4i", 0, 0, 0.3037], ["Pd", "4g", 0, 0.2529, 0], ["Au", "2b", 0, 0.5, 0.5]], "relaxed_in": "r²SCAN", "starting_structure": "a calculated one from the Alexandria database"}, "ground_state": {"method": "r²SCAN", "program": "our DFT code", "energy_above_hull_meV_per_atom": 37, "magnetic_order": "none"}, "notes_on_the_results": {"notes": ["Within 1.5 eV of the Fermi level the density of states, per eV and atom and averaged over about 0.1 eV, is highest (0.94) at the upper end of that range. Within 1.5 eV of the Fermi level it is lowest (0.18) at −0.80 eV."]}, "run_times": {"this_property": ["Our DFT code, r²SCAN single point with density of states, 2 runs (5 atoms, 8×8×8 k-mesh, 15×15×15 k-mesh for the density of states): 17 to 18 s each on 16 vCPUs (AMD EPYC).", "Of these, the runs added for the analysis of the shells (methods run: r²SCAN) used 4.8 vCPU-minutes.", "Of these, the runs added for the analysis of the Fermi level (methods run: r²SCAN) used 4.5 vCPU-minutes.", "A calculation may also rest on runs that weren't added for it."]}}